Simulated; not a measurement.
{"formula": "Ca2CeTaN4", "space_group": "P2/m", "property": "band gap", "method": {"name": "HSE06, without phonons or spin–orbit coupling", "program": "dft", "known_error": "In our tests HSE06 left no gap in two magnets that are measured to have one of about 1 eV or more."}, "notes": ["The calculation keeps the crystal's symmetry, so it could miss a gap that needs orbitals or charges to order, or atoms to pair.", "The remaining notes are on the crystal's structure and ground state.", "r²SCAN leaves the 4f electron of trivalent Ce at the Fermi level, which can make an insulator a metal. A partly filled 4f shell has several states in r²SCAN, and a calculation can end in one that is up to 0.1 eV per atom above the lowest."], "caution": "Some of these results are doubtful; see the notes after them.", "values": {"band_gap_eV": 0.0, "sizes_of_the_largest_moments_within_atomic_spheres_μB": {"Ce": 0.57}}, "structure": {"cell": {"a": 5.904, "b": 3.34, "c": 5.903, "beta": 109.01}, "sites": [["Ca", "1a", 0, 0, 0], ["Ca", "1e", 0.5, 0.5, 0], ["Ce", "1f", 0, 0.5, 0.5], ["Ta", "1g", 0.5, 0, 0.5], ["N", "2m", 0.2741, 0, 0.7152], ["N", "2n", 0.2817, 0.5, 0.2868]], "relaxed_in": "r²SCAN", "starting_structure": "a calculated one from the Alexandria database"}, "ground_state": {"method": "r²SCAN", "program": "dft", "energy_above_hull_meV_per_atom": 80, "band_gap_eV": 0.0, "band_gap_with_spin_orbit_eV": 0.0, "magnetic_order": "antiferromagnetic", "kind_of_order_is_decided_in_this_method": false}, "notes_on_the_results": {"notes": ["HSE06's state is the lower of two that were found with the d or f orbitals filled differently, by 9 meV per atom.", "The remaining notes are on the crystal's structure and ground state.", "The magnetic order is undecided, since the lowest states are too close to rank with confidence. DFT often gives a metal weak moments that the real one lacks, so this one's may not be real."]}, "run_times": {"this_property": ["HSE06 single point with band energies, 2 runs (16 atoms, 72 k-points, bands at 8 k-points, spin-polarised): 16 to 19 min each on 16 vCPUs (Intel Xeon).", "PBEsol+U single point, 2 runs (16 atoms, 18 k-points, spin-polarised): 28 to 31 s each on 4 vCPUs (Intel Xeon).", "PBEsol+U search for the lowest filling of the orbitals (16 atoms, 18 k-points, spin-polarised, light settings): 41 s on 4 vCPUs (Intel Xeon).", "Together these used 9.7 vCPU-hours."]}}